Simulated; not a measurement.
{"formula": "YRu2SiP", "space_group": "I4mm", "property": "band gap", "method": {"name": "HSE06, without phonons or spin–orbit coupling", "program": "dft", "known_error": "In our tests HSE06 closed several narrow gaps, of up to 0.3 eV, and an optical one of 0.75 eV. A zero can also be false where the real crystal has a lower symmetry."}, "values": {"band_gap_eV": 0.0}, "structure": {"cell": {"a": 4.095, "c": 9.533}, "sites": [["Y", "2a", 0, 0, 0], ["Ru", "4b", 0, 0.5, 0.246], ["Si", "2a", 0, 0, 0.3712], ["P", "2a", 0, 0, 0.6289]], "relaxed_in": "r²SCAN", "starting_structure": "a calculated one from the Open Quantum Materials Database"}, "ground_state": {"method": "r²SCAN", "program": "dft", "energy_above_hull_meV_per_atom": 0, "band_gap_eV": 0.0, "magnetic_order": "none"}, "run_times": {"this_property": ["HSE06 single point with band energies (5 atoms, 243 k-points, bands at 8 k-points): 16 s on 16 vCPUs (AMD EPYC)."]}}